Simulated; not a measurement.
{"reaction": "Co(iPrCp)2 → Co(iPrCp) + iPrCp", "what": "Loss of iPrCp from bis(isopropylcyclopentadienyl)cobalt as a radical, in the gas", "ligands": {"iPrCp": "isopropylcyclopentadienyl"}, "about": "Each species is calculated as one uncharged molecule in vacuum, in its lowest form found, whatever its form in a real solid, liquid or vapour. Molecules are chosen to fill series, and some have never been made.", "series": ["Loss of iPrCp from M(iPrCp)2 as a radical, in the gas", "Loss of X from CoX2 as a radical, in the gas"], "method": {"program": "The DFT code, in Gaussian basis sets, with all electrons and scalar relativity (X2C).", "structures": "Shapes, conformers and spins were searched with the learned potential OrbMol-v2. The lowest few of each spin were then relaxed in PBE0-D3(BJ), which also gave the harmonic vibrations. That used x2c-TZVPPall on C and H, and the energies' basis on other atoms.", "energies": "Single points on those structures, each with a search for lower electronic states, in x2c-TZVPPall (quadruple zeta from K on) with added diffuse functions, and with no counterpoise correction. Open shells are unrestricted, and so is a singlet where that lowers it. Each species has the spin that is lowest in ωB97M-V, which is the main method. ωB97M(2) is a double hybrid. Its second-order term can fail badly for a partly filled d shell, above all in the first row.", "thermal_terms": "An ideal gas at 1 bar, of rigid rotors with PBE0-D3(BJ)'s unscaled harmonic vibrations. The entropy of modes under about 100 cm⁻¹ is damped by Grimme's formula. Only one conformer counts, so entropies and free energies of floppy molecules are rough. All the methods share these terms, and the spin–orbit shift.", "charges_and_bond_orders": "Intrinsic charges and spin populations come from the DFT code's own form of intrinsic atomic orbitals, and bond orders are Wiberg–Mayer indices in similar orbitals.", "spin_orbit_coupling": "Only degenerate radicals' first-order lowering is counted, from their PBE0 orbitals, or for a free atom from the DFT code's built-in PBE atom."}, "check_against_measurements": "This reaction counts as unchecked, as the check had too few cases like it. On 30 measured transition metals' bond enthalpies (nearly all to F, Cl or methyl, and none of them to Zr or Hf), ωB97M-V is off by a mean of 18 kJ/mol (4.8%), and passes the marks that were set beforehand.", "check_of_the_search": "Of 139 random reactions that were searched again, with 2.5 times the effort and other random starts, 0 of 263 species and 2 of 32 saddles came out over 4 kJ/mol lower. The largest fall in a barrier was 41 kJ/mol (13%). The reaction enthalpies moved by a mean of 0.1 kJ/mol (0.04%). That leaves out 1 whose repeat hadn't ended.", "doubts": ["Some of these results are doubtful; see the notes after them."], "products_less_reactants": {"enthalpy_at_298_K_kJ_per_mol": {"ωB97M-V": 356.4, "PBE0-D3(BJ)": 351.3, "r²SCAN-D4": 392.6, "ωB97M(2)": 470.9}, "agreement": "The 4 values agree on its sign. They span 120 kJ/mol, or 34% of ωB97M-V's.", "its_parts_kJ_per_mol": {"ωB97M-V electronic energy": 369.5, "spin–orbit shift": 0.0, "PBE0-D3(BJ) zero-point energy": -14.5, "heating to 298 K": 1.5}, "PBE0-D3(BJ)_entropy_at_298_K_J_per_mol_K": 232, "ωB97M-V_Gibbs_energy_at_1_bar_kJ_per_mol": {"298 K": 287, "500 K": 239, "700 K": 192}, "D3(BJ)_dispersion's_part_of_PBE0's_value_kJ_per_mol": 28.8}, "the_broken_bond_in_PBE0-D3(BJ)": {"ligand": "iPrCp", "binds": "by 5 of its 5 possible donor atoms", "distances_Å": {"Co–C": [2.073, 2.085, 2.104, 2.122, 2.134]}, "sum_of_those_bonds'_orders": 1.22, "ligand's_intrinsic_charge_e": -0.46, "ligand's_Bader_charge_e": -0.37, "electronic_energy_to_part_the_unrelaxed_fragments_kJ_per_mol": 385, "their_relaxation_afterwards_kJ_per_mol": {"the rest": -8, "the ligand": -12}}, "ceilings_on_the_rate": {"method": "A rough ceiling, as no path was searched: the equilibrium constant, times the rate at which the two products would rejoin if every collision of hard spheres 5 Å across did so, and at most kT/h. A barrier to rejoining, a change of spin or the need to line up makes the real rate lower, perhaps by powers of ten. It's the forward rate alone, in the high-pressure limit, so a small molecule at a reactor's pressure can be far slower, and a surface far faster. The rates aren't checked against measurements, and an error of 10 kJ/mol changes one 8-fold at 300 °C. The methods share their entropies, whose error can be tenfold too, and isn't in the spread.", "200 °C": {"log10_of_the_rate_per_s": {"ωB97M-V": -17.4, "PBE0-D3(BJ)": -16.9, "r²SCAN-D4": -21.4, "ωB97M(2)": -30.1}, "spread_across_methods_in_powers_of_ten": 13.2, "in_ωB97M-V": {"set_by": "the products' parting", "ΔH_kJ_per_mol": 355, "log10_of_the_prefactor_of_exp(−ΔH/RT)_per_s": 21.8}}, "300 °C": {"log10_of_the_rate_per_s": {"ωB97M-V": -10.6, "PBE0-D3(BJ)": -10.1, "r²SCAN-D4": -13.9, "ωB97M(2)": -21.0}, "spread_across_methods_in_powers_of_ten": 10.9, "in_ωB97M-V": {"set_by": "the products' parting", "ΔH_kJ_per_mol": 354, "log10_of_the_prefactor_of_exp(−ΔH/RT)_per_s": 21.7}}, "400 °C": {"log10_of_the_rate_per_s": {"ωB97M-V": -5.8, "PBE0-D3(BJ)": -5.4, "r²SCAN-D4": -8.6, "ωB97M(2)": -14.6}, "spread_across_methods_in_powers_of_ten": 9.3, "in_ωB97M-V": {"set_by": "the products' parting", "ΔH_kJ_per_mol": 353, "log10_of_the_prefactor_of_exp(−ΔH/RT)_per_s": 21.6}}}, "species": [{"species": "Co(iPrCp)2", "name": "bis(isopropylcyclopentadienyl)cobalt", "formula": "C16H22Co", "spin": "doublet", "⟨S²⟩_in_ωB97M-V": 0.77, "spins_tried": ["doublet", "quartet"], "electronic_energies_of_other_low_spins_over_this_one_kJ_per_mol": {"quartet": {"ωB97M-V": 18.8, "PBE0-D3(BJ)": 21.6, "r²SCAN-D4": 62.9, "ωB97M(2)": 144.7}}, "starts_relaxed": {"by the learned potential": 66, "by DFT, until clearly higher": 4}, "in_PBE0-D3(BJ)": {"bonds_to_the_centre": [{"ligand": "iPrCp", "count": 2, "binds": "by 5 of its 5 possible donor atoms", "distances_Å": {"Co–C": [2.072, 2.086, 2.105, 2.121, 2.134]}, "sum_of_those_bonds'_orders": 1.22, "ligand's_intrinsic_charge_e": -0.46}], "angles_degrees": {"iPrCp–Co–iPrCp": [179]}, "centre's_charge_e": {"intrinsic": 0.92, "Bader": 0.74}, "centre's_intrinsic_spin_population": 0.9, "dipole_moment_D": 0.47, "highest_filled_level_eV": -4.27, "orbital_gap_eV": 3.21, "zero_point_energy_kJ_per_mol": 883.6, "entropy_at_298_K_J_per_mol_K": 553, "strongest_harmonic_infrared_bands_[cm⁻¹,km/mol]": [[807, 121], [1350, 27], [3045, 129], [3120, 98], [3130, 95]], "atoms_Å": "Co 0.000 0.000 0.000; C -0.118 -1.839 -1.076; C -0.318 -2.037 0.316; C 0.442 -2.964 1.216; C 1.864 -3.212 0.738; C -0.316 -4.283 1.366; C -1.506 -1.324 0.692; C -1.966 -0.620 -0.427; C -1.081 -0.908 -1.517; H 0.693 -2.236 -1.664; H 0.490 -2.496 2.205; H 2.409 -3.828 1.456; H 1.868 -3.742 -0.217; H 2.407 -2.276 0.604; H -1.327 -4.118 1.739; H -0.395 -4.788 0.400; H 0.201 -4.951 2.058; H -1.930 -1.296 1.684; H -2.807 0.055 -0.459; H -1.162 -0.502 -2.513; C 0.209 1.726 1.237; C 1.288 0.820 1.420; C 1.750 0.214 2.711; C 0.632 0.080 3.732; C 2.910 1.029 3.284; C 1.988 0.720 0.172; C 1.290 1.466 -0.783; C 0.162 2.063 -0.131; H -0.513 2.013 1.985; H 2.130 -0.788 2.486; H 0.266 1.062 4.041; H -0.213 -0.478 3.326; H 0.987 -0.434 4.627; H 2.581 2.043 3.521; H 3.732 1.103 2.570; H 3.290 0.572 4.200; H 2.868 0.120 -0.003; H 1.527 1.548 -1.832; H -0.578 2.688 -0.605"}}, {"species": "Co(iPrCp)", "name": "(isopropylcyclopentadienyl)cobalt", "formula": "C8H11Co", "spin": "triplet", "⟨S²⟩_in_ωB97M-V": 2.016, "spins_tried": ["singlet", "triplet", "quintet"], "electronic_energies_of_other_low_spins_over_this_one_kJ_per_mol": {"quintet": {"ωB97M-V": 26.3, "PBE0-D3(BJ)": 8.8, "r²SCAN-D4": 11.0, "ωB97M(2)": 49.9}, "broken-symmetry singlet (a mixture of spins, with ⟨S²⟩ = 1.00 in ωB97M-V)": {"ωB97M-V": 55.9, "PBE0-D3(BJ)": 52.3, "r²SCAN-D4": 45.7, "ωB97M(2)": 39.8}}, "starts_relaxed": {"by the learned potential": 74, "by DFT, until clearly higher": 5}, "in_PBE0-D3(BJ)": {"bonds_to_the_centre": [{"ligand": "iPrCp", "count": 1, "binds": "by 5 of its 5 possible donor atoms", "distances_Å": {"Co–C": [2.082, 2.083, 2.084, 2.086, 2.086]}, "sum_of_those_bonds'_orders": 1.22, "ligand's_intrinsic_charge_e": -0.81}], "centre's_charge_e": {"intrinsic": 0.81, "Bader": 0.59}, "centre's_intrinsic_spin_population": 1.82, "dipole_moment_D": 2.6, "highest_filled_level_eV": -5.17, "orbital_gap_eV": 3.05, "zero_point_energy_kJ_per_mol": 438.1, "entropy_at_298_K_J_per_mol_K": 408, "strongest_harmonic_infrared_bands_[cm⁻¹,km/mol]": [[785, 50], [823, 38], [3035, 46], [3041, 28], [3115, 106]], "atoms_Å": "Co 0.000 0.000 0.000; C 0.864 -1.452 -1.217; C 1.404 -0.166 -1.533; C 2.854 0.218 -1.567; C 3.503 -0.266 -2.862; C 3.626 -0.291 -0.357; C 0.318 0.661 -1.949; C -0.886 -0.105 -1.886; C -0.546 -1.409 -1.435; H 1.428 -2.321 -0.913; H 2.898 1.313 -1.559; H 4.544 0.063 -2.928; H 2.967 0.113 -3.734; H 3.489 -1.357 -2.911; H 3.607 -1.383 -0.312; H 4.672 0.019 -0.402; H 3.197 0.087 0.574; H 0.408 1.681 -2.293; H -1.873 0.236 -2.160; H -1.232 -2.233 -1.302"}}, {"species": "iPrCp", "name": "isopropylcyclopentadienyl radical", "formula": "C8H11", "smiles": "CC(C)C1=CC=C[CH]1", "spin": "doublet", "⟨S²⟩_in_ωB97M-V": 0.766}], "notes_on_the_results": {"doubts": ["The reaction energy by ωB97M(2) lies 78 kJ/mol outside the range of ωB97M-V, PBE0-D3(BJ) and r²SCAN-D4. Either side may be wrong, as where one determinant describes a species badly.", "In ωB97M-V the quartet of Co(iPrCp)2 is only 19 kJ/mol higher, which is too little to be sure of its spin."]}, "run_times": ["search over shapes, conformers and spins, with the learned potential OrbMol-v2, 3 runs (19 to 39 atoms): 40 to 815 s each on 4 vCPUs (AMD EPYC).", "PBE0-D3(BJ) relaxations and vibrations, in the DFT code (39 atoms): 3,932 s on 16 vCPUs (AMD EPYC).", "single points in four functionals, with PBE0's charges and bond orders, in the DFT code, 2 runs (39 atoms): 878 to 1,036 s each on 16 vCPUs (AMD EPYC).", "PBE0-D3(BJ) relaxations and vibrations, in the DFT code, 2 runs (19 to 20 atoms): 66 to 2,248 s each on 8 vCPUs (AMD EPYC).", "single points in four functionals, with PBE0's charges and bond orders, in the DFT code, 4 runs (19 to 20 atoms): 61 to 1,107 s each on 8 vCPUs (AMD EPYC).", "PBE0-D3(BJ) single points of the two unrelaxed fragments, in the DFT code (20 atoms): 25 s on 16 vCPUs (AMD EPYC)."]}